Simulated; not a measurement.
{"material": "amorphous Si₅₆Ge₂₆P₁₀B₈ oxide", "family": "silicate glasses and oxynitrides", "design": {"base": "Si", "second": "B", "second_percent": 8, "third": "P", "third_percent": 10, "fourth": "Ge", "fourth_percent": 26, "nitrogen": 0}, "nominal_atomic_percent": {"B": 2.66, "Ge": 8.64, "O": 66.78, "P": 3.32, "Si": 18.6}, "method": "One cell of this glass, which learned potentials quenched from the melt and DFT then relaxed. One cell's values scatter about the glass's. Springs kept the hot anions from pairing. So fast a quench leaves more disorder than a real glass has, and the composition may really crystallise or unmix. VASP then calculated the cells in r²SCAN+rVV10 at one k-point, without spin. A cell counts as relaxed if no force is over 0.15 eV/Å. A learned potential proposes how the ions follow a strain or a field, and directions in which it slides are pinned. That can leave one cell's modulus a fifth too high. The moduli are Voigt's averages, an upper bound. Neighbours are counted within 1.32 times the cation's usual distance to its three nearest anions, and their means are over the cations. The mean bond length averages each kind of bond's median. The formation energy is from the elements' crystals and molecules, whose runs had their own cutoff and k-meshes, with no correction. The electrons' responses are plain r²SCAN's. The spectrum is of independent electrons on a finer mesh, with the empty bands raised by HSE06's shift. Tauc's line is fitted where α is 30,000 to 200,000 per cm, and no gap is given where it ends well below the cells' lowest transitions. The index is at 633 nm, from ε∞ in a finite field, with that spectrum's dispersion.", "check_against_measurements": {"summary": "Against measurements on dense films and bulk glasses of oxides and oxynitrides, this method's mean error, and its root-mean-square error in a change, were: density 1% low and 5% (45 cases); Young's modulus 18% low and 21% (29 cases); index 1% high and 3% (34 cases); dielectric constant κ 3% low and 37% (76 cases); Tauc gap 13% low and 23% (31 cases, and 1 with no value). Over amorphous materials of all sorts, they were 1% high and 2% for 50 bond lengths, and 1% high and 13% for 53 coordination numbers. No formation energy or thermal conductivity was compared.", "properties": {"density": {"bar": "met", "least_change_taken_as_resolved": "12%"}, "Young's modulus": {"bar": "missed, with an error in a change of 21% (23% among films), against a bar of 11% and 64% for predicting no change", "least_change_taken_as_resolved": "26%"}, "refractive index": {"bar": "missed, with an error in a change of 4.1% among films, against a bar of 3.5% and 19% for predicting no change", "least_change_taken_as_resolved": "7%"}, "dielectric constant κ": {"bar": "missed, with an error in a change of 37% (45% among films), against a bar of 15% and 90% for predicting no change", "least_change_taken_as_resolved": "57%"}, "Tauc gap": {"bar": "missed, with an error in a change of 23%, against a bar of 9% and 39% for predicting no change", "least_change_taken_as_resolved": "26%"}, "mean bond length": {"bar": "missed, with an error in a change of 2.7% among films, against a bar of 2% and 22% for predicting no change", "least_change_taken_as_resolved": "4%"}, "mean coordination number": {"bar": "missed, with an error in a change of 13% (15% among films), against a bar of 10% and 69% for predicting no change", "least_change_taken_as_resolved": "17%"}}}, "atoms_in_the_cell": {"B": 2, "Ge": 9, "O": 67, "P": 4, "Si": 18}, "density_g_per_cm3": 2.513, "youngs_modulus_gpa": 56.537, "mean_coordination": 3.97, "mean_bond_length_angstrom": 1.635, "formation_energy_ev_per_atom": -2.514, "bulk_modulus_gpa": 27.482, "shear_modulus_gpa": 24.43, "failures": [], "structure_from_the_learned_potential": {"cubic_cell_side_angstrom": 11.66, "positions_angstrom": {"B": [[1.437, 6.608, 7.364], [5.003, 1.262, 10.53]], "Ge": [[8.615, 7.049, 7.387], [7.766, 1.028, 6.378], [7.72, 1.016, 11.125], [4.237, 6.2, 10.523], [2.797, 3.936, 0.737], [3.497, 4.907, 7.756], [9.924, 1.78, 1.535], [0.988, 11.605, 1.788], [0.712, 6.831, 4.804]], "O": [[7.559, 10.987, 10.79], [9.128, 1.673, 10.322], [2.918, 7.314, 10.831], [4.069, 11.358, 2.196], [5.871, 7.247, 1.95], [10.515, 3.28, 0.672], [1.325, 6.881, 8.697], [8.248, 2.332, 5.36], [1.042, 9.056, 10.108], [0.659, 8.15, 3.637], [3.24, 8.661, 8.616], [9.212, 3.846, 8.833], [0.332, 11.644, 10.039], [7.891, 8.843, 1.94], [4.246, 10.759, 7.485], [2.161, 1.155, 2.059], [9.705, 2.173, 3.187], [5.777, 9.538, 3.011], [8.107, 1.63, 7.96], [1.761, 1.439, 8.479], [9.927, 6.328, 8.344], [3.981, 4.859, 11.557], [6.07, 0.68, 6.425], [8.933, 4.507, 4.023], [0.367, 2.629, 10.424], [7.587, 8.475, 10.331], [7.187, 6.767, 8.364], [8.441, 5.897, 10.468], [1.538, 10.59, 0.485], [4.467, 4.405, 6.399], [10.28, 9.354, 2.826], [11.086, 0.545, 1.264], [5.889, 6.622, 10.772], [8.428, 6.243, 5.87], [8.666, 11.226, 6.126], [11.084, 9.726, 5.218], [4.541, 0.541, 11.585], [0.757, 10.588, 3.208], [4.743, 2.197, 2.045], [3.128, 3.589, 8.824], [6.225, 0.503, 3.432], [10.903, 4.908, 10.475], [9.159, 7.022, 3.397], [3.583, 1.993, 6.757], [5.093, 2.583, 4.615], [10.782, 1.722, 8.348], [5.38, 9.884, 9.698], [1.101, 4.446, 0.302], [1.029, 7.476, 6.4], [6.473, 9.76, 6.389], [7.128, 2.941, 3.038], [6.28, 1.823, 10.584], [0.571, 3.8, 3.256], [8.211, 9.178, 4.533], [3.035, 2.344, 0.2], [2.875, 10.862, 9.828], [2.017, 5.432, 6.982], [5.94, 9.399, 0.542], [10.91, 5.941, 5.017], [8.82, 8.749, 7.107], [4.364, 1.372, 9.308], [2.61, 3.427, 4.727], [4.527, 10.814, 4.865], [4.277, 6.052, 8.766], [8.31, 1.276, 1.085], [1.958, 5.778, 4.163], [2.932, 4.374, 2.434]], "P": [[6.311, 8.629, 1.861], [11.55, 3.78, 11.319], [1.896, 4.289, 3.621], [11.501, 9.504, 3.836]], "Si": [[5.793, 2.068, 3.25], [8.875, 8.59, 3.208], [5.314, 10.904, 6.281], [3.955, 3.077, 5.6], [8.494, 2.981, 3.904], [3.255, 2.04, 8.354], [9.301, 2.229, 8.815], [6.604, 9.699, 10.74], [2.116, 7.976, 9.57], [9.586, 5.254, 9.517], [7.251, 6.926, 9.988], [1.447, 10.564, 10.541], [5.094, 10.979, 3.344], [3.971, 10.076, 8.918], [8.07, 9.719, 6.041], [9.358, 5.931, 4.575], [0.394, 1.403, 9.288], [3.718, 1.121, 1.29]]}}, "structure_relaxed_by_dft": {"cubic_cell_side_angstrom": 11.624, "positions_angstrom": {"B": [[1.412, 6.554, 7.37], [4.975, 1.248, 10.485]], "Ge": [[8.613, 7.057, 7.358], [7.713, 1.056, 6.371], [7.672, 1.054, 11.092], [4.223, 6.157, 10.491], [2.804, 3.878, 0.722], [3.466, 4.859, 7.731], [9.885, 1.776, 1.555], [1.004, 11.591, 1.816], [0.748, 6.815, 4.796]], "O": [[7.52, 11.003, 10.669], [9.071, 1.761, 10.317], [2.896, 7.255, 10.822], [4.046, 11.303, 2.186], [5.937, 7.231, 1.885], [10.486, 3.279, 0.703], [1.287, 6.824, 8.703], [8.188, 2.385, 5.379], [1.008, 8.998, 10.137], [0.708, 8.134, 3.62], [3.189, 8.602, 8.603], [9.184, 3.869, 8.749], [0.293, 11.588, 10.033], [7.904, 8.87, 1.921], [4.214, 10.695, 7.457], [2.179, 1.185, 2.071], [9.661, 2.139, 3.219], [5.768, 9.488, 2.992], [8.035, 1.63, 7.969], [1.729, 1.417, 8.465], [9.932, 6.344, 8.317], [4.007, 4.817, 11.544], [6.019, 0.687, 6.405], [8.927, 4.513, 3.992], [0.333, 2.598, 10.409], [7.579, 8.469, 10.291], [7.172, 6.77, 8.318], [8.418, 5.888, 10.422], [1.551, 10.577, 0.512], [4.432, 4.375, 6.361], [10.302, 9.354, 2.805], [11.06, 0.547, 1.291], [5.864, 6.624, 10.718], [8.414, 6.256, 5.838], [8.646, 11.239, 6.1], [11.058, 9.646, 5.212], [4.537, 0.491, 11.533], [0.793, 10.584, 3.252], [4.755, 2.179, 1.987], [3.124, 3.549, 8.823], [6.213, 0.49, 3.41], [10.861, 4.878, 10.449], [9.168, 7.032, 3.375], [3.54, 1.968, 6.728], [5.045, 2.549, 4.572], [10.714, 1.709, 8.328], [5.34, 9.821, 9.66], [1.114, 4.412, 0.284], [1.067, 7.447, 6.397], [6.471, 9.743, 6.362], [7.105, 2.948, 3.03], [6.226, 1.869, 10.573], [0.545, 3.8, 3.224], [8.218, 9.193, 4.504], [3.029, 2.29, 0.142], [2.834, 10.809, 9.797], [1.953, 5.352, 6.994], [5.959, 9.421, 0.538], [10.897, 5.944, 5.017], [8.825, 8.758, 7.083], [4.354, 1.321, 9.253], [2.564, 3.389, 4.703], [4.506, 10.758, 4.844], [4.251, 6.013, 8.732], [8.28, 1.241, 1.097], [1.972, 5.742, 4.137], [2.924, 4.314, 2.423]], "P": [[6.336, 8.624, 1.83], [11.508, 3.76, 11.294], [1.878, 4.257, 3.597], [11.505, 9.474, 3.834]], "Si": [[5.777, 2.059, 3.217], [8.889, 8.601, 3.184], [5.286, 10.861, 6.264], [3.916, 3.045, 5.567], [8.463, 2.993, 3.909], [3.227, 2.004, 8.329], [9.247, 2.252, 8.787], [6.588, 9.694, 10.677], [2.074, 7.921, 9.575], [9.57, 5.255, 9.473], [7.232, 6.92, 9.945], [1.415, 10.516, 10.533], [5.081, 10.925, 3.328], [3.927, 10.017, 8.89], [8.071, 9.723, 6.016], [9.351, 5.936, 4.551], [0.359, 1.378, 9.269], [3.721, 1.092, 1.263]]}}, "run_times": ["melt and quench on the learned potential PET-MAD-S 1.6 (with VASP's single points, to correct its pressure), 6 runs (99 to 103 atoms): 7,403 to 12,701 s each on 4 vCPUs (AMD EPYC).", "r²SCAN+rVV10 relaxation in VASP, 6 runs (99 to 103 atoms): 540 to 3,228 s each on 16 vCPUs (AMD EPYC, Intel Xeon).", "r²SCAN response to a field in VASP, 4 runs (99 to 103 atoms): 1,166 to 1,750 s each on 16 vCPUs (AMD EPYC, Intel Xeon).", "r²SCAN+rVV10 force constants in VASP, 4 runs (99 to 103 atoms): 924 to 1,581 s each on 16 vCPUs (AMD EPYC, Intel Xeon).", "r²SCAN+rVV10 elastic constants in VASP, 6 runs (99 to 103 atoms): 1,704 to 3,082 s each on 16 vCPUs (AMD EPYC, Intel Xeon).", "HSE06 levels in VASP, 4 runs (99 to 103 atoms): 189 to 218 s each on 16 vCPUs (AMD EPYC, Intel Xeon).", "r²SCAN optical spectrum in VASP, 4 runs (99 to 103 atoms): 627 to 1,058 s each on 16 vCPUs (AMD EPYC).", "r²SCAN response to a field in VASP (again, by damped steps, as the Born charges had missed their sum rule), 2 runs (99 to 103 atoms): 2,619 to 3,050 s each on 16 vCPUs (AMD EPYC)."]}